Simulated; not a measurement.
{"formula": "GdPtSbO6", "space_group": "P312", "property": "Mössbauer parameters", "of": {"nucleus": "121Sb"}, "method": {"name": "r²SCAN", "program": "dft", "known_error": "In our tests its isomer shifts missed 16 measured ones by 0.5 mm/s on average, and its quadrupole couplings missed 83 measured ones of various elements, three of them Sb's, by 10% in the median."}, "notes": ["The parameters are for atoms at rest. Velocities are for the γ ray of 37.13 keV. The coupling is eQVzz, for the ground level's tabulated quadrupole moment Q of −543 mb (Stone, IAEA, INDC(NDS)-0833, 2021).", "The hyperfine field rests on the calculated magnetic order, leaves out its orbital and dipolar parts, and isn't given as a value. At Sb in Pd₂MnSb it was 15% too large (Phys. Rev. C 13, OSTI 7362589).", "The isomer shift is against InSb, from the density at the nucleus by a straight line that is fitted to the measured shifts of 16 sites. In our tests that line put InSb itself at +0.47 mm/s, and not at zero. How well it ranks similar crystals hasn't been tested.", "Spin–orbit coupling is left out, which can move the gradients at and beside Gd, Pt and Sb. In our tests it moved some heavy elements' by next to nothing, and Bi's in Bi₂Se₃ by over half.", "The gradients are those of the magnetic state, whose order, uneven filling of the orbitals or slight distortion can give a site a gradient or an asymmetry that the structure's symmetry forbids.", "The remaining notes are on the crystal's structure and ground state.", "The gap in r²SCAN is typically 20 to 30% too narrow, by our tests.", "r²SCAN can choose the wrong magnetic order, or give one to a crystal that really has none."], "caution": "The crystal's structure or ground state is in some doubt; see the notes after the results.", "values": {"sites": {"Sb": {"isomer_shift_mm_per_s": 6.95, "quadrupole_coupling_mm_per_s": -2.71, "Vzz_1e21_V_per_m2": 6.18, "asymmetry": 0, "Vzz_axis": "along c", "contact_hyperfine_field_T": null}}}, "structure": {"cell": {"a": 5.243, "c": 4.937}, "sites": [["Gd", "1a", 0, 0, 0], ["Pt", "1d", "1/3", "2/3", 0.5], ["Sb", "1f", "2/3", "1/3", 0.5], ["O", "6l", 0.3595, 0.0027, 0.2804]], "relaxed_in": "r²SCAN", "starting_structure": "a guess, made by putting other elements into another crystal's structure, and relaxing or resizing it with learned potentials"}, "ground_state": {"method": "r²SCAN", "program": "dft", "energy_above_hull_meV_per_atom": 0, "magnetic_order": "ferromagnetic", "kind_of_order_is_decided_in_this_method": false}, "notes_on_the_results": {"notes": ["At Sb the calculation gives a contact hyperfine field of +1.9 T, counted as positive along the crystal's net spin moment.", "By Löwdin's projections, Sb's valence shell holds 1.04 s and 1.76 p electrons, of which the p orbital along the axis of Vzz holds 0.57 electrons, and the two across it 0.60 each on average. These counts move charge from anions to cations, so they compare only between sites with like neighbours, and to about 0.03 electron. In our tests an imbalance of under 0.2 electron followed the gradient poorly. In a few test crystals an s electron was worth about −19 mm/s of shift, and a p electron +1.", "The remaining notes are on the crystal's structure and ground state.", "The magnetic order is undecided, since the lowest states are too close to rank with confidence.", "The gap depends on the order: in r²SCAN and on the same k-points, another state, with opposed spins and no net moment, has a gap that is 0.06 eV wider."]}, "run_times": {"this_property": ["r²SCAN single point with electric field gradients (9 atoms, 384 k-points, spin-polarised): 2.5 min on 4 vCPUs (Intel Xeon).", "r²SCAN single point (9 atoms, 384 k-points, spin-polarised): 3.1 min on 4 vCPUs (Intel Xeon).", "Together these used 22 vCPU-minutes."]}}